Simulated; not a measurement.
{"material": "anatase TiO₂ with 1 N for O and 1 interstitial H in 16 formula units, in the lowest arrangement found, stress-free", "wanted": "its permittivity, soft modes and gap, as a capacitor's dielectric", "series": ["anatase TiO₂ with 1 N for O in 16 formula units, made neutral, in the lowest arrangement found, stress-free: what makes it neutral changes", "anatase TiO₂ with n times 1 N for O and 1 interstitial H, in the lowest arrangement found, stress-free: the share changes"], "method": "Plane-wave PAW DFT in VASP 6.6.1 (a patched build, r10), at 0 K and without spin, in a neutral periodic cell, Ti₁₆HO₃₁N. It has a cutoff of 600 eV, mostly the GW potentials, a correction for Pulay stress, and 4 k-points, moved a quarter of a step off Γ. The learned potential PET-MAD relaxed all 24 distinct arrangements of the added and missing atoms. It then searched for distortions from 198 shaken starts, and PBEsol relaxed its lowest minimum. The arrangements had two searches, of which the second and longer favoured symmetric ones, and replaced the first only if PBEsol put it 3 meV per formula unit lower. Each functional relaxed the atoms and the lattice itself, and went on downhill wherever a vibration at Γ was unstable, alone or with a strain, whose stiffness was taken from the learned potential. So only distortions with this cell's period were tried. Force constants are by central differences: along all 144 directions in PBEsol, and along the soft and polar ones (22 in r²SCAN+rVV10 and 24 in the LDA) in the others, with PBEsol's between the rest. Optical permittivities and Born charges are by perturbation theory, which VASP doesn't have for meta-GGAs. So each permittivity that is labelled r²SCAN+rVV10 has that functional's structure and forces, but PBEsol's optical part and Born charges on that structure. For fields of 1 MV/cm, the atoms are relaxed at fixed strain under the field's forces on their zero-field Born charges, with the symmetry that the field leaves. Gaps are on a finer mesh through Γ. A hybrid's is for the r²SCAN+rVV10 structure, as PBEsol's gap there plus the hybrid's change from it on a coarse mesh. The dielectric-dependent hybrid is PBE0 with its share of exact exchange set to 1 over PBEsol's mean optical permittivity there.", "definitions": "Permittivities are relative and at fixed strain, for one domain with classical ions at 0 K, and have no part from moving walls, hopping defects or carriers. a, b and c are the conventional axes of the ideal anatase structure, as this cell deforms them. Where it shears them, values along a, b and c are along the three perpendicular directions that lie nearest to them. A mean is a third of the trace. A numerical range is for every force constant being 0.1 eV/Å² stiffer or softer, and a permittivity is given as over a value where a direction that carries a dipole is too flat to resolve. The permittivity between two fields is the change in electric displacement over the change in field, each applied to the relaxed cell. An axis's soft mode is the lowest transverse vibration that gives at least a tenth of the ions' permittivity along it, or else the one that gives most. Where several give about a tenth, a slight change in the forces can change which that is. A negative frequency is an imaginary one. A polar distortion is one that allows a polarisation which the ions on their ideal sites wouldn't, and may be only a dopant's off-centring. Shifts are from the nearest ideal sites, less the anions' mean shift. Their polarisation has no part from the electrons, and includes that of the atoms that move around a dopant or vacancy, which isn't ferroelectricity. Space groups hold within 0.012 Å, and coordinations are Hoppe's effective ones. A cell's framework is the bonds of the cations on Ti's sites, up to 1.3 times each one's mean length. The cell counts as its phase while it keeps most of the ideal framework's bonds, gains few others, and keeps roughly its shape, so it may be tilted, distorted, or rebuilt around a dopant.", "known_errors": ["Against measurements, where the first method is judged by marks that were set beforehand. In these checks alone, a cell with any polar distortion counts as having a 1/ε of 0, since none of the measured crystals is ferroelectric.", "1/ε of rutile, anatase, SnO₂ and GeO₂ at room temperature, in r²SCAN+rVV10, PBEsol and the LDA: 7 values are off by a mean 27%, 31% and 21%, or with signs −23%, −31% and −19% (mark 20%). That misses.", "1/ε of rutile, titanates and BaZrO₃ under 50 K, in r²SCAN+rVV10, PBEsol and the LDA: 6 values are off by a mean 32%, 49% and 31%, or with signs −27%, −49% and −2.7% (mark 20%). That misses.", "1/ε between undoped oxides or their axes, in r²SCAN+rVV10, PBEsol and the LDA: 20 changes are off by 23%, 24% and 26% of their mean size (mark 50%); the sign is right in 20, 20 and 20 of 20 (mark 80%). That passes. Scored again afterwards, with each polar cell's own permittivity: 20 changes are off by 24%, 26% and 26% of their mean size; the sign is right in 20, 19 and 20 of 20.", "1/ε with doping or alloying, in rutile, perovskites and MgO, where Al in rutile has only a sign, in r²SCAN+rVV10, PBEsol and the LDA: 7 changes are off by 132%, 122% and 136% of their mean size (mark 50%); the sign is right in 8, 5 and 7 of 10 (mark 80%). That misses. Scored again afterwards, with each polar cell's own permittivity: 7 changes are off by 62%, 72% and 63% of their mean size; the sign is right in 8, 6 and 7 of 10.", "SrTiO₃'s permittivity between ±1 MV/cm at room temperature, from a fit that is probably extrapolated, and which of two directions in rutile a field lowers more, in r²SCAN+rVV10, PBEsol and the LDA: 1 value is off by 39%, 54% and 17%, or with signs 39%, 54% and 17% (mark 30%); the sign is right in 1, 1 and 1 of 1 (mark 100%). That misses.", "Undoped oxides' soft modes at room temperature, in r²SCAN+rVV10, PBEsol and the LDA: 11 values are off by a mean 17%, 27% and 15%, or with signs −14%, −27% and −9% (mark 15%). That misses.", "Undoped oxides' lattice constants at room temperature, in r²SCAN+rVV10, PBEsol and the LDA: 12 values are off by a mean 0.2%, 0.3% and 1.2%, or with signs −0.2%, −0.3% and −1.2% (mark 0.5%). That passes.", "Undoped oxides' optical permittivity, which for the first method is PBEsol's on its structure, in r²SCAN+rVV10, PBEsol and the LDA: 7 values are off by a mean 15%, 16% and 15%, or with signs 15%, 16% and 15% (mark 10%). That misses.", "Undoped oxides' gaps, mostly optical ones, in HSE06, the dielectric-dependent hybrid, r²SCAN+rVV10, PBEsol and the LDA: 18 values are off by a mean 8%, 6%, 29%, 42% and 40%, or with signs −2.6%, 3.0%, −29%, −42% and −40% (mark 10%); 11 changes are off by 38%, 20%, 38%, 48% and 43% of their mean size (mark 50%); the sign is right in 10, 11, 10, 9 and 10 of 11 (mark 80%). That passes.", "A ferroelectric cell's permittivity is that of one frozen domain. So a dopant or strain that makes it more polar can lower it here, and yet raise it at room temperature, by bringing the Curie point nearer. No such permittivity has a check against measurements.", "A finer k-mesh moved a soft mode's force constant by up to 0.1 eV/Å² in rutile, anatase and SrTiO₃, which is about 3% of a permittivity of 100, and 30% of one of 1,000. Equivalent axes can differ by as much. Four cases were repeated whole on finer meshes, which moved their gaps by under 1%.", "In the first 63 repeats in Quantum ESPRESSO, with other potentials, PBEsol's 1/ε differed by a median 3%. Soft crystals differed more: KTaO₃'s permittivity was about 330 here and 2,500 there, and BaO's 109 and 75.", "A doped cell is one arrangement, and not an average over them. So the arrangement, and the cell's shape, can decide the sign of a change, and of a trend with the share.", "The learned potential slightly favours polar forms. Of the first 135 cells that were searched again from another seed, two ended lower, by 1 and 4 meV per formula unit. "], "static_permittivity_along_a_b_c": {"r²SCAN+rVV10": [59.0, 55.0, 27.8], "PBEsol": [63.9, 58.9, 29.6], "LDA": [52.6, 50.0, 27.4]}, "mean_static_permittivity": {"r²SCAN+rVV10": 47.3, "PBEsol": 50.8, "LDA": 43.3}, "optical_permittivity_along_a_b_c": {"PBEsol on the r²SCAN+rVV10 structure": [7.0, 6.91, 6.31], "PBEsol": [6.98, 6.89, 6.31], "LDA": [7.04, 6.95, 6.32]}, "along a (the most polarisable axis in PBEsol)": {"static_permittivity's_numerical_range": {"r²SCAN+rVV10": [58.2, 59.9], "PBEsol": [62.9, 65.0], "LDA": [52.0, 53.3]}, "permittivity_between_fields_of_±1_MV_per_cm": {"r²SCAN+rVV10": 58.5, "PBEsol": 63.1, "LDA": 52.5}, "polarisation_gained_in_each_field_uC_per_cm2": {"r²SCAN+rVV10": [5.09, 5.09], "PBEsol": [5.49, 5.49], "LDA": [4.56, 4.56]}, "energy_stored_in_each_field_J_per_cm3": {"r²SCAN+rVV10": [2.53, 2.53], "PBEsol": [2.73, 2.73], "LDA": [2.28, 2.28]}}, "soft_mode_along_a_b_c_per_cm": {"r²SCAN+rVV10": [245, 242, 337], "PBEsol": [233, 232, 324], "LDA": [245, 250, 344]}, "its_share_of_the_ions'_permittivity": {"r²SCAN+rVV10": [0.64, 0.16, 0.89], "PBEsol": [0.62, 0.31, 0.9], "LDA": [0.53, 0.48, 0.79]}, "the_cell's_lowest_and_highest_optical_vibration_per_cm": {"PBEsol": [67, 3220]}, "gap_eV": {"r²SCAN+rVV10": 2.33, "PBEsol": 1.95, "LDA": 1.92, "HSE06": 3.4, "dielectric-dependent hybrid": 3.23}, "dielectric-dependent_hybrid's_share_of_exact_exchange": 0.148, "space_group": {"r²SCAN+rVV10": "Pm, whose arrangement is itself polar", "PBEsol": "Pm, whose arrangement is itself polar", "LDA": "Pm, whose arrangement is itself polar"}, "a_b_c_A": {"r²SCAN+rVV10": [3.785, 3.772, 9.54], "PBEsol": [3.778, 3.768, 9.565], "LDA": [3.748, 3.739, 9.477]}, "angles_deg": {"r²SCAN+rVV10": [90.2, 90.0, 90.0], "PBEsol": [90.3, 90.0, 90.0], "LDA": [90.3, 90.0, 90.0]}, "volume_per_formula_unit_A3": {"r²SCAN+rVV10": 34.05, "PBEsol": 34.04, "LDA": 33.21}, "mean_polar_shift_of_Ti_along_a_b_c_A": {"r²SCAN+rVV10": [0.0, -0.014, -0.002], "PBEsol": [0.0, -0.014, -0.002], "LDA": [0.0, -0.013, -0.002]}, "polarisation_of_the_ions'_shifts_by_formal_charges_uC_per_cm2": {"r²SCAN+rVV10": 2.5, "PBEsol": 2.6, "LDA": 2.3}, "what_explains_them_in_r²SCAN+rVV10": {"by_element": {"Ti": {"mean_bond_A": 1.948, "shortest_bond_A": 1.885, "coordination": 5.9, "largest_shift_A": 0.04, "mean_PBEsol_born_charge_along_a_b_c_e": [6.49, 6.53, 5.68]}, "O": {"largest_shift_A": 0.14, "mean_PBEsol_born_charge_along_a_b_c_e": [-3.2, -3.34, -2.86]}, "N": {"largest_shift_A": 0.37, "mean_PBEsol_born_charge_along_a_b_c_e": [-4.87, -1.28, -2.68]}, "H": {"mean_bond_A": 1.026, "shortest_bond_A": 1.026, "coordination": 1.0, "largest_shift_A": 0.42, "mean_PBEsol_born_charge_along_a_b_c_e": [0.31, 0.47, 0.38]}}, "framework's_bonds": {"ideal": 96, "lost": 0, "new": 0}, "valence_edge": {"over_the_mean_potential_at_the_oxygen_cores_eV": 122.56, "elements'_shares": {"O": 0.48, "N": 0.39, "Ti": 0.12}}, "conduction_edge": {"over_the_mean_potential_at_the_oxygen_cores_eV": 124.88, "elements'_shares": {"Ti": 0.97}}}, "changes": {"from": "anatase TiO₂, stress-free", "1000 over the mean static permittivity": {"r²SCAN+rVV10": 0.1, "PBEsol": 0.4, "LDA": 0.7, "methods_agree_on_the_sign": "too close to tell"}, "the permittivity between fields of ±1 MV/cm along the most polarisable axis": {"r²SCAN+rVV10": 1.2, "PBEsol": 0.5, "LDA": -0.6, "methods_agree_on_the_sign": "too close to tell"}, "the gap, in eV": {"r²SCAN+rVV10": -0.22, "PBEsol": -0.19, "LDA": -0.19, "HSE06": -0.29, "dielectric-dependent hybrid": -0.27, "methods_agree_on_the_sign": "yes"}}, "r²SCAN+rVV10_structure": {"cell_A": [[7.57, 0.0, 0.0], [0.0, 7.545, -0.016], [0.0, -0.02, 9.54]], "fractional_positions": {"Ti": "0.0000 0.9985 0.0002; 0.2507 0.2499 0.4985; 0.0000 0.2476 0.2509; 0.2489 0.9975 0.7501; 0.0000 0.4965 0.0005; 0.2484 0.7499 0.4998; 0.0000 0.7479 0.2499; 0.2468 0.4953 0.7492; 0.5000 0.9952 0.0014; 0.7493 0.2499 0.4985; 0.5000 0.2485 0.2501; 0.7511 0.9975 0.7501; 0.5000 0.4956 0.0005; 0.7516 0.7499 0.4998; 0.5000 0.7472 0.2520; 0.7532 0.4953 0.7492", "O": "0.0000 0.9974 0.2078; 0.2662 0.2513 0.7094; 0.0000 0.2455 0.4594; 0.2502 0.9963 0.9578; 0.2521 0.0010 0.5421; 0.0000 0.2460 0.0447; 0.2498 0.2476 0.2923; 0.0000 0.0151 0.7923; 0.0000 0.4979 0.2094; 0.2325 0.7525 0.7062; 0.0000 0.7539 0.4559; 0.2497 0.4861 0.9590; 0.2434 0.4990 0.5409; 0.0000 0.7466 0.0408; 0.2503 0.7485 0.2922; 0.0000 0.4987 0.7946; 0.5000 0.9983 0.2088; 0.7338 0.2513 0.7094; 0.5000 0.2525 0.4565; 0.7498 0.9963 0.9578; 0.7479 0.0010 0.5421; 0.5000 0.2464 0.0408; 0.7502 0.2476 0.2923; 0.5000 0.9805 0.7922; 0.5000 0.4977 0.2101; 0.7675 0.7525 0.7062; 0.5000 0.7474 0.4609; 0.7503 0.4861 0.9590; 0.7566 0.4990 0.5409; 0.5000 0.7470 0.0451; 0.7497 0.7485 0.2922", "N": "0.5000 0.5481 0.7889", "H": "0.5000 0.6839 0.7835"}}, "run_times": ["a search with the learned potential PET-MAD (49 atoms): 167 s on 16 vCPUs (Intel Xeon).", "a search with the learned potential PET-MAD (49 atoms): 294 s on 32 vCPUs (AMD EPYC).", "PBEsol relaxation in VASP, 2 runs (49 atoms): 279 to 352 s each on 32 vCPUs (AMD EPYC).", "PBEsol forces on displaced atoms in VASP, 8 runs (49 atoms): 1,635 to 3,133 s each on 32 vCPUs (AMD EPYC, Intel Xeon).", "r²SCAN+rVV10 relaxation in VASP, 2 runs (49 atoms): 1,640 to 1,892 s each on 32 vCPUs (AMD EPYC, Intel Xeon).", "PBEsol permittivity and Born charges by perturbation theory in VASP, 2 runs (49 atoms): 1,266 to 2,749 s each on 32 vCPUs (AMD EPYC, Intel Xeon).", "r²SCAN+rVV10 forces on displaced atoms in VASP, 5 runs (49 atoms): 928 to 1,418 s each on 32 vCPUs (AMD EPYC, Intel Xeon).", "r²SCAN+rVV10 relaxation under constant forces in VASP (49 atoms): 994 s on 32 vCPUs (AMD EPYC).", "r²SCAN+rVV10 levels on a fine mesh in VASP (49 atoms): 1,366 s on 32 vCPUs (Intel Xeon).", "PBEsol relaxation under constant forces in VASP (49 atoms): 362 s on 32 vCPUs (AMD EPYC).", "PBEsol levels on a fine mesh in VASP, 2 runs (49 atoms): 737 to 1,137 s each on 32 vCPUs (AMD EPYC).", "LDA relaxation in VASP (49 atoms): 526 s on 32 vCPUs (AMD EPYC).", "LDA forces on displaced atoms in VASP, 2 runs (49 atoms): 386 to 1,411 s each on 32 vCPUs (AMD EPYC, Intel Xeon).", "LDA permittivity and Born charges by perturbation theory in VASP (49 atoms): 2,184 s on 32 vCPUs (AMD EPYC).", "LDA relaxation under constant forces in VASP (49 atoms): 258 s on 32 vCPUs (AMD EPYC).", "LDA levels on a fine mesh in VASP (49 atoms): 719 s on 32 vCPUs (AMD EPYC).", "HSE06 single point in VASP (49 atoms): 937 s on 32 vCPUs (Intel Xeon).", "dielectric-dependent hybrid single point in VASP (49 atoms): 1,499 s on 32 vCPUs (AMD EPYC)."]}